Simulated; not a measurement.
{"title": "H₂O breaking the last Ge–Ge back bond of (*Ge)GeF₃, on Ge(111), with one F on each top Ge atom (after 2 F₂)", "sort": "cleavage of the last back bond", "process": "chemical etching, by neutral molecules or atoms in a vacuum, with no ions, light or solvent", "equation": "(*Ge)GeF₃ + H₂O(g) → *GeH + GeF₃(OH)(g)", "notation": "A star marks an atom that is bound to the rest of the solid, a dot a dangling bond, and (g) one molecule or atom in the gas.", "surface": "Ge(111), with one F on each top Ge atom. It was made from the H-ended face, with F in place of each H. The surface had already been through (*Ge)₃GeF + F₂(g) → (*Ge)₂GeF₂ + *GeF. Then came (*Ge)₂GeF₂ + F₂(g) → (*Ge)GeF₃ + *GeF. Each earlier step gave the lowest such product that a search found, whatever its barrier. A freer search of one of those steps ended with another bond broken, and the search for this step didn't start from that form, whatever its energy.", "molecules": ["H₂O, water"], "series": [{"series": "A molecule breaks one of a surface atom's bonds (the proton's relay: none; the surface: Ge(111), with one F on each top Ge atom; the site: 1; the bond: to *Ge (a back bond); the atom's end groups: F₃; the atom's bonds to the solid: 1; the earlier steps: 2 × F₂)", "what_changes": "the etchant", "here": "H₂O"}, {"series": "A molecule breaks one of a surface atom's bonds (the etchant: H₂O; the proton's relay: none; the atom's end groups: F₃; the atom's bonds to the solid: 1; the earlier steps: 2 × F₂; the kind of bond: one to the solid)", "what_changes": "the surface and its site", "here": "Ge(111), with one F on each top Ge atom; site 1; (*Ge)GeF₃; bond to *Ge (a back bond)"}, {"series": "A molecule breaks one of a surface atom's bonds (the etchant: H₂O; the proton's relay: none; the surface: Ge(111), with one F on each top Ge atom; the site: 1; the atom's end groups at first: F; the kind of bond: one to the solid; the earlier steps' gas: F₂)", "what_changes": "the number of earlier steps on that atom", "here": "2, (*Ge)GeF₃, bond to *Ge (a back bond)"}, {"series": "A molecule breaks one of a surface atom's bonds (the etchant: H₂O; the proton's relay: none; the surface: Ge(111), with one X on each top Ge atom; the site: 1; the bond: to *Ge (a back bond); the atom's end groups: X₃; the atom's bonds to the solid: 1; the earlier steps: 2 × X₂)", "what_changes": "the halogen X", "here": "F"}], "method": {"slab": "The slab was cut from the bulk crystal, with 3 bilayers and an H-capped back. The lowest bilayer and its H are held. For this record DFT relaxed all but the 27 held atoms of the slab's 76 (Ge₅₄H₉F₁₃), in a periodic cell of 12.00 by 12.00 Å at 120° (1.25 nm²) that is 27.5 Å high. The cell's sides and the held atoms' places were set beforehand, with our DFT code, another plane-wave PAW code.", "dft": "Plane-wave PAW DFT in VASP 6.6.1, with a cutoff of 500 eV, a 2×2 mesh of k-points shifted from Γ by 0.5 and 0.5 of a step, Gaussian smearing of 0.01 eV and a dipole correction. Each gas is one molecule in a box, at the same cutoff. The PAW datasets are VASP's F_GW_new, Ge_GW, Ge_d, H_GW and O_GW_new, whose projectors are applied in real space on slabs. Of an element's two, the one with the d shell as valence is for its atoms in the bonds that the search named, those that leave, those bound to N, O or F before the step, and a gas's. Structures were converged on r²SCAN+rVV10's own forces, to 0.045 eV/Å unless a doubt says otherwise, by our optimiser, in which a learned potential only chooses the next point. Each energy is then a single point from a fresh start, with its total moment held at a whole number. Where a closed shell on a slab had orbitals that polarise easily, or a narrow gap, a start with opposed moments was tried too, and a triplet if that won, if the gap was narrow or, in r²SCAN+rVV10, if one atom had filled and empty levels close together. A molecule with a small gap was tried at other total moments. Other methods began from r²SCAN+rVV10's moments, and on a slab kept an open shell's total. The lowest state is given, and that search can miss a lower one. The values in HSE06-D3(BJ), rev-vdW-DF2 and RPBE are such single points on r²SCAN+rVV10's structures, and not those methods' own minima or saddles. RPBE has no dispersion term, so can put a state that dispersion binds, as it does a large adsorbed molecule, far too high. Short launches in RPBE start each run, seed its spins, and print the charges of r²SCAN+rVV10's orbitals, which they then hold still. Their energies and forces, of which VASP can warn, aren't used. HSE06's exact exchange is on VASP's coarser grid (PRECFOCK = Fast), which by an estimate puts about 1% of such cases off by 0.02 to 0.05 eV, or over 10% of a small value.", "search": "Paths were searched with the potential PET-MAD (PET-MAD-S 1.6, learned from r²SCAN without spin), with D3(BJ) added. From 1 choice of reacting atoms it relaxed 116 poses with the bonds half made, tried to climb from 12 of them to saddles, and drove the bonds from 26 other starts, and found 2 paths, repeats included. 3 of the lowest paths were then tried in DFT. The record gives one that runs downhill from the gas if there is one, and otherwise the lowest, preferring those without side reactions. Each saddle has a negative curvature in DFT, and was followed down on both sides. A lower path, or another reaction altogether, may exist. Any barrier between the gas and the path's start wasn't searched for in DFT. Beside those counts, a second search from 25 new starts, with another learned potential, offered DFT two further paths. The path that is given came from it. The lowest product was also sought by a second search, from new starts.", "zero_point_terms": "They are harmonic, from the vibrations of 11 atoms at and around the reacting bonds, with all the others held. DFT's are from central differences of 0.03 Å, which soften the turning of an X–H, so that a free H₂'s or HF's reads up to about 200i cm⁻¹. "}, "known_errors": ["Where 17 saddles from the same search were set against experiments, mostly for small molecules on silicon and metals, r²SCAN+rVV10's energy from the gas was off by 0.38 eV on average (70% of their mean size), and too low in 16. Against seven measured activation energies of eliminations from silanes, halodisilanes and germanes in the gas, r²SCAN+rVV10 with zero-point terms was off by 0.18 eV on average (8%), and missed our mark on the changes between like reactions (0.28 eV off, or about 100% of their mean size). On those molecules ωB97M-V (7%) and CCSD(T) (5%) met our marks. The highest step of one atom's removal didn't predict the measured activation energies of eight whole etches of Si and SiO₂, and missed our mark. Three of those, all by halogens or their atoms, had a stage for which no path to a stable product was found, and the other five were off by 0.8 eV on average (about 80%). These checks, and any counts of repeated searches, are from calculations in our DFT code, another code. The quickest 26 of 28 steps that were searched afresh in both codes had the same sort of outcome, though in one a search found only a part of the path. Their r²SCAN+rVV10 barriers and other energies differed by a mean 0.018 eV (under 2%), and by at most 0.05 eV but for two reaction energies (0.13 and 0.28 eV), whose searches probably found different products. The other 2 weren't compared.", "In a random 44 steps with a whole barrier, a harder search from another seed moved that by a mean 0.04 eV (3%), and lowered no highest saddle by over 0.05 eV, but in two it found only a barrier 0.3 or 0.5 eV (5 or 48%) higher. Of eight with a partial or stray path, it lowered one by 1.05 eV (75% of those barriers' mean). Of 11 with no barrier, it gave a saddle in one. ", "Energies are electronic ones, extrapolated to no smearing, with no zero-point, thermal or entropy terms and no spin–orbit coupling. They hold for this slab and coverage, and the slab's size wasn't varied for this case.", "A surface that earlier steps prepared may not be in its lowest form. ", "The earlier steps leave the group in a pit, where its neighbours' new atoms can press on it, and its leaving relieves that strain. "], "doubts": ["In the surface before the step F76 lies 2.4 Å under Ge46, where it may not get directly from the gas.", "Some of these results are doubtful; see the notes after them."], "reacting_bonds": {"mechanism_searched": "The reacting Ge atom gains OH, and the Ge atom from which it parts gains H.", "site_and_mechanism": "directly", "bonds_to_form": ["Ge46–O77", "Ge37–H78"], "bonds_to_break": ["O77–H78", "Ge46–Ge37"]}, "outcome": "Two saddles were found on the path. The step's largest rise is from the adsorbed complex to the products apart.", "values": [{"quantity": "barrier", "definition": "The energy of saddle 2 less that of the adsorbed complex. It's the path's largest rise from a minimum to a later saddle. The path itself starts 0.36 eV above the latter, and no barrier between those two was calculated.", "eV": {"r²SCAN+rVV10": 0.95, "HSE06-D3(BJ)": 0.83, "rev-vdW-DF2": 0.84, "RPBE": 0.49}, "agreement": "The slab's 3 methods with dispersion span 0.12 eV, or 13% of r²SCAN+rVV10's value.", "zero_point_term_to_add_eV": {"r²SCAN+rVV10": -0.18}}, {"quantity": "saddle's energy from the gas", "definition": "The energy of saddle 2 less that of the reactants apart. It's negative where the saddle lies below the gas's level.", "eV": {"r²SCAN+rVV10": 0.09, "HSE06-D3(BJ)": 0.23, "rev-vdW-DF2": 0.16, "RPBE": 0.45}, "agreement": "The slab's 3 methods with dispersion agree on the sign, and span 0.14 eV. RPBE, without dispersion, has the same sign as r²SCAN+rVV10.", "zero_point_term_to_add_eV": {"r²SCAN+rVV10": -0.05}}, {"quantity": "reverse barrier", "definition": "The energy of saddle 2 less that of the path's end. It's the largest such rise on the way back from the path's end.", "eV": {"r²SCAN+rVV10": 0.68, "HSE06-D3(BJ)": 0.8, "rev-vdW-DF2": 0.6, "RPBE": 0.82}, "agreement": "The slab's 3 methods with dispersion span 0.20 eV, or 29% of r²SCAN+rVV10's value.", "zero_point_term_to_add_eV": {"r²SCAN+rVV10": -0.06}}, {"quantity": "largest rise", "definition": "Each method's own largest rise from one state to a later one, between the reactants and the products, among the states that it calculated. In r²SCAN+rVV10 it's from the adsorbed complex to the products apart.", "eV": {"r²SCAN+rVV10": 1.02, "HSE06-D3(BJ)": 0.83, "rev-vdW-DF2": 0.84, "RPBE": 0.49}, "agreement": "The slab's 3 methods with dispersion span 0.19 eV, or 19% of r²SCAN+rVV10's value.", "zero_point_term_to_add_eV": {"r²SCAN+rVV10": -0.17}}, {"quantity": "adsorption energy", "definition": "The energy of the adsorbed complex less that of the reactants apart. It's negative where the gas binds, before it reacts. Only places near the reacting sites were searched.", "eV": {"r²SCAN+rVV10": -0.86, "HSE06-D3(BJ)": -0.61, "rev-vdW-DF2": -0.68, "RPBE": -0.03}, "agreement": "The slab's 3 methods with dispersion agree on the sign, and span 0.25 eV, or 29% of r²SCAN+rVV10's value.", "zero_point_term_to_add_eV": {"r²SCAN+rVV10": 0.13}}, {"quantity": "reaction energy", "definition": "The energy of the products apart less that of the reactants apart. It's negative where the step releases energy. The surface after was relaxed from this path's end, and may not be in its lowest form.", "eV": {"r²SCAN+rVV10": 0.16, "HSE06-D3(BJ)": 0.03, "rev-vdW-DF2": 0.13, "RPBE": -0.62}, "agreement": "The slab's 3 methods with dispersion agree on the sign, and span 0.13 eV, or 81% of r²SCAN+rVV10's value. RPBE, without dispersion, has the opposite sign to r²SCAN+rVV10.", "zero_point_term_to_add_eV": {"r²SCAN+rVV10": -0.04}}, {"quantity": "reaction energy before anything leaves", "definition": "The energy of the path's end less that of the reactants apart.", "eV": {"r²SCAN+rVV10": -0.59, "HSE06-D3(BJ)": -0.57, "rev-vdW-DF2": -0.44, "RPBE": -0.36}, "agreement": "The slab's 3 methods with dispersion agree on the sign, and span 0.15 eV, or 25% of r²SCAN+rVV10's value. RPBE, without dispersion, has the same sign as r²SCAN+rVV10.", "zero_point_term_to_add_eV": {"r²SCAN+rVV10": 0.02}}, {"quantity": "desorption energy of what leaves", "definition": "The energy of the products apart less that of the path's end. It includes the surface's relaxation afterwards, and no barrier to it was searched for.", "eV": {"r²SCAN+rVV10": 0.75, "HSE06-D3(BJ)": 0.6, "rev-vdW-DF2": 0.57, "RPBE": -0.25}, "agreement": "The slab's 3 methods with dispersion agree on the sign, and span 0.18 eV, or 24% of r²SCAN+rVV10's value. RPBE, without dispersion, has the opposite sign to r²SCAN+rVV10.", "zero_point_term_to_add_eV": {"r²SCAN+rVV10": -0.05}}], "rate_constants": {"about": "log₁₀ of rates in s⁻¹ over one saddle at one site, by harmonic transition-state theory. Each takes its method's energies, and r²SCAN+rVV10's quantum vibrations of the atoms that the zero-point terms cover, with those under 50 cm⁻¹ raised to that. The spread is that of the methods with dispersion. It isn't the whole error, since tunnelling, other paths, anharmonic motion and the other atoms' entropy are left out. None is given where a barrier is too low for the theory, or from a molecule that the method binds by under 3kT. They haven't been checked against measurements, and aren't rates of growth or etching.", "tables": [{"of": "From the gas over saddle 2. It's for a free site and an ideal gas at 1 Torr, and holds while adsorbed molecules mostly desorb again. None is given where they would mostly fill the site.", "rates": [{"celsius": 25, "log10_per_second": {"r²SCAN+rVV10": null, "HSE06-D3(BJ)": -0.6, "rev-vdW-DF2": 0.5, "RPBE": -4.5}}, {"celsius": 250, "log10_per_second": {"r²SCAN+rVV10": 1.8, "HSE06-D3(BJ)": 0.4, "rev-vdW-DF2": 1.1, "RPBE": -1.7}, "spread_in_decades": 1.4}, {"celsius": 600, "log10_per_second": {"r²SCAN+rVV10": 2.0, "HSE06-D3(BJ)": 1.2, "rev-vdW-DF2": 1.5, "RPBE": -0.2}, "spread_in_decades": 0.8}]}, {"of": "From the adsorbed complex over saddle 2. The molecule can desorb instead, so this doesn't rank gases by how readily they react.", "rates": [{"celsius": 25, "log10_per_second": {"r²SCAN+rVV10": 0.3, "HSE06-D3(BJ)": 2.3, "rev-vdW-DF2": 2.1, "RPBE": null}, "spread_in_decades": 2.0}, {"celsius": 250, "log10_per_second": {"r²SCAN+rVV10": 6.1, "HSE06-D3(BJ)": 7.2, "rev-vdW-DF2": 7.1, "RPBE": null}, "spread_in_decades": 1.1}, {"celsius": 600, "log10_per_second": {"r²SCAN+rVV10": 9.2, "HSE06-D3(BJ)": 9.9, "rev-vdW-DF2": 9.8, "RPBE": null}, "spread_in_decades": 0.7}]}, {"of": "Backwards from the path's end over saddle 2. The molecule can desorb instead, so this doesn't rank gases by how readily they react.", "rates": [{"celsius": 25, "log10_per_second": {"r²SCAN+rVV10": 1.8, "HSE06-D3(BJ)": -0.3, "rev-vdW-DF2": 3.1, "RPBE": null}, "spread_in_decades": 3.4}, {"celsius": 250, "log10_per_second": {"r²SCAN+rVV10": 6.3, "HSE06-D3(BJ)": 5.1, "rev-vdW-DF2": 7.0, "RPBE": null}, "spread_in_decades": 1.9}, {"celsius": 600, "log10_per_second": {"r²SCAN+rVV10": 8.6, "HSE06-D3(BJ)": 7.9, "rev-vdW-DF2": 9.1, "RPBE": null}, "spread_in_decades": 1.2}]}]}, "notes": ["Where two minima follow each other on the path, the saddle between them wasn't located. They can differ in conformation or in bonding.", "A separate search over sites and conformers found no product of this equation alone that lies more than 0.05 eV below this path's."], "states": {"about": "All of these are r²SCAN+rVV10's, unless a key names another method. An atom's number is its place in the cell, and a bonded neighbour is any atom within about 1.3 times the sum of the covalent radii, which at a saddle can be a mere contact. Energies count from the surface before the step, with any arriving gas far away. An imaginary wavenumber is from DFT's curvature along a direction that the optimiser's model gave, so its size is roughly a lower limit. Stiff vibrations are the harmonic ones above 1300 cm⁻¹, of the atoms around the reacting bonds alone. A slab's gap and edges are those of the whole thin slab at its k-points, surface states and underside included, so they aren't the material's own. Those points omit Γ, so they can overstate even the slab's gap, and serve only to compare states. Where a molecule has no bound empty level, its LUMO is a state of its box. The dipole is the whole cell's, and is positive where its positive end is on top. Bader's charges are left out where their basins were doubtful, and on a slab with covalent bonds between like atoms, where their signs can mislead. Hirshfeld's are on another scale, and are usually several times smaller. ", "in_order": [{"state": "the surface before the step", "is": "a minimum", "lengths_Å": {"Ge46–Ge37": 2.46}, "bonded_neighbours_Å": {"Ge37": "Ge47 2.42, Ge52 2.43, Ge46 2.46, Ge28 2.53", "Ge46": "F64 1.71, F73 1.74, F75 1.75, Ge37 2.46"}, "hirshfeld_charges_e": {"Ge37": 0.04, "Ge46": 0.52}, "gap_eV": {"r²SCAN+rVV10": 1.49, "HSE06-D3(BJ)": 1.85}, "band_edges_from_the_vacuum_eV": {"r²SCAN+rVV10": {"highest_filled": -7.66, "lowest_empty": -6.17}, "HSE06-D3(BJ)": {"highest_filled": -7.97, "lowest_empty": -6.12}}, "dipole_e_Å": -2.04}, {"state": "the arriving gas", "is": "a molecule of H₂O", "lengths_Å": {"O77–H78": 0.96}, "stiff_vibrations_per_cm": [1629, 3778, 3882], "bonded_neighbours_Å": {"O77": "H78 0.96, H79 0.96", "H78": "O77 0.96"}, "hirshfeld_charges_e": {"O77": -0.31, "H78": 0.15}, "homo_lumo_gap_eV": {"r²SCAN+rVV10": 7.19, "HSE06-D3(BJ)": 7.95}}, {"state": "the adsorbed complex", "is": "a minimum off the path, the lowest that was found with the gas whole, which may lie at another site", "energy_eV": -0.86, "lengths_Å": {"O77–H78": 0.99, "O77–Ge46": 1.96, "H79–F65": 1.65}, "stiff_vibrations_per_cm": [1622, 3331, 3362], "bonded_neighbours_Å": {"Ge46": "F64 1.71, F75 1.80, F73 1.82, F74 2.08, O77 1.96, Ge37 2.54", "F65": "Ge47 1.79", "O77": "H78 0.99, H79 0.99, Ge46 1.96", "H78": "O77 0.99", "H79": "O77 0.99"}, "hirshfeld_charges_e": {"Ge46": 0.51, "F65": -0.18, "O77": -0.15, "H78": 0.15, "H79": 0.15}, "gap_eV": {"r²SCAN+rVV10": 1.5, "HSE06-D3(BJ)": 1.85}, "dipole_e_Å": -1.78, "other_bonds_since_the_reactants": "Ge46–F74 formed"}, {"state": "the path's start", "is": "a minimum", "energy_eV": -0.5, "lengths_Å": {"Ge46–O77": 1.99, "Ge37–H78": 4.01, "O77–H78": 0.98, "Ge46–Ge37": 2.58}, "other_bonds_since_the_reactants": "Ge46–F74 formed"}, {"state": "saddle 1", "is": "a saddle", "energy_eV": -0.44, "lengths_Å": {"Ge46–O77": 1.95, "Ge37–H78": 4.04, "O77–H78": 0.99, "Ge46–Ge37": 2.89}, "angles_deg": {"H78–O77–Ge46": 120, "Ge37–Ge46–O77": 92, "O77–H78–Ge37": 54, "Ge46–Ge37–H78": 40}, "stiff_vibrations_per_cm": [1619, 3241, 3322], "bonded_neighbours_Å": {"Ge37": "Ge52 2.43, Ge47 2.46, Ge28 2.57, Ge46 2.89", "Ge46": "F73 1.70, F64 1.73, F75 1.78, F74 1.91, O77 1.95, Ge37 2.89", "O77": "H78 0.99, H79 0.99, Ge46 1.95", "H78": "O77 0.99"}, "hirshfeld_charges_e": {"Ge37": -0.02, "Ge46": 0.6, "O77": -0.17, "H78": 0.14}, "gap_eV": {"r²SCAN+rVV10": 1.22, "HSE06-D3(BJ)": 1.61}, "dipole_e_Å": -1.78, "other_bonds_since_the_reactants": "Ge46–F74 formed"}, {"state": "intermediate 1", "is": "a minimum", "energy_eV": -0.72, "lengths_Å": {"Ge46–O77": 2.0, "Ge37–H78": 4.51, "O77–H78": 0.98, "Ge46–Ge37": 3.74}, "other_bonds_since_the_reactants": "Ge39–F76 and Ge46–F74 formed, and Ge39–F74 parted"}, {"state": "intermediate 2", "is": "a minimum", "energy_eV": -0.08, "lengths_Å": {"Ge46–O77": 1.9, "Ge37–H78": 2.31, "O77–H78": 0.99, "Ge46–Ge37": 4.48}, "other_bonds_since_the_reactants": "Ge46–F74 formed"}, {"state": "saddle 2", "is": "a saddle", "energy_eV": 0.09, "lengths_Å": {"Ge46–O77": 1.79, "Ge37–H78": 1.79, "O77–H78": 1.23, "Ge46–Ge37": 4.36}, "angles_deg": {"H78–O77–Ge46": 125, "Ge37–Ge46–O77": 32, "O77–H78–Ge37": 164, "Ge46–Ge37–H78": 17}, "imaginary_wavenumber_per_cm": 762, "stiff_vibrations_per_cm": [1349, 3283], "bonded_neighbours_Å": {"Ge37": "H78 1.79, Ge47 2.41, Ge52 2.42, Ge28 2.46", "Ge46": "F73 1.68, F64 1.70, F75 1.71, O77 1.79", "O77": "H79 0.99, H78 1.23, Ge46 1.79", "H78": "O77 1.23, Ge37 1.79"}, "hirshfeld_charges_e": {"Ge37": -0.03, "Ge46": 0.75, "O77": -0.17, "H78": 0.05}, "gap_eV": {"r²SCAN+rVV10": 1.46, "HSE06-D3(BJ)": 1.82}, "dipole_e_Å": -1.63}, {"state": "the path's end", "is": "a minimum", "energy_eV": -0.59, "lengths_Å": {"Ge46–O77": 1.73, "Ge37–H78": 1.51, "O77–H78": 2.49, "Ge46–Ge37": 4.74}, "stiff_vibrations_per_cm": [2240, 3635], "bonded_neighbours_Å": {"Ge37": "H78 1.51, Ge47 2.40, Ge52 2.41, Ge28 2.43", "Ge46": "F73 1.69, F64 1.70, F75 1.73, O77 1.73", "O77": "H79 0.97, Ge46 1.73", "H78": "Ge37 1.51"}, "hirshfeld_charges_e": {"Ge37": 0.05, "Ge46": 0.73, "O77": -0.27, "H78": -0.05}, "gap_eV": {"r²SCAN+rVV10": 1.5, "HSE06-D3(BJ)": 1.85}, "dipole_e_Å": -1.74}, {"state": "the surface after the step", "is": "a minimum", "lengths_Å": {"Ge37–H78": 1.52}, "stiff_vibrations_per_cm": [2179], "bonded_neighbours_Å": {"Ge37": "H78 1.52, Ge47 2.40, Ge52 2.41, Ge28 2.44", "H78": "Ge37 1.52"}, "hirshfeld_charges_e": {"Ge37": 0.06, "H78": -0.05}, "gap_eV": {"r²SCAN+rVV10": 1.5, "HSE06-D3(BJ)": 1.85}, "band_edges_from_the_vacuum_eV": {"r²SCAN+rVV10": {"highest_filled": -7.42, "lowest_empty": -5.92}, "HSE06-D3(BJ)": {"highest_filled": -7.7, "lowest_empty": -5.85}}, "dipole_e_Å": -1.88}, {"state": "the leaving gas", "is": "a molecule of GeHOF₃", "lengths_Å": {"Ge46–O77": 1.73}, "stiff_vibrations_per_cm": [3792], "bonded_neighbours_Å": {"Ge46": "F64 1.70, F73 1.71, F75 1.71, O77 1.73", "O77": "H79 0.96, Ge46 1.73"}, "hirshfeld_charges_e": {"Ge46": 0.74, "O77": -0.28}, "homo_lumo_gap_eV": {"r²SCAN+rVV10": 6.94, "HSE06-D3(BJ)": 8.24}}]}, "structures": {"about": "Positions in Å of the reacting groups and the atoms that hold them, with the vacuum along +z. The minima and saddles are r²SCAN+rVV10's. The slab is periodic in its plane, so two bonded atoms may be printed a cell apart.", "the path's start": "Ge28 2.05 8.05 11.86; Ge37 2.01 7.91 14.45; Ge40 5.97 8.08 13.97; Ge46 3.29 7.15 16.56; Ge47 1.91 10.32 14.89; Ge52 -0.20 6.95 14.78; F64 2.43 8.45 17.34; F73 4.29 6.51 17.79; F74 4.03 5.53 15.49; F75 4.71 8.12 15.90; O77 1.89 5.90 17.21; H78 1.96 4.92 17.12; H79 0.95 6.20 17.18", "saddle 1": "Ge28 2.04 8.06 11.85; Ge37 2.18 7.87 14.41; Ge40 6.06 8.03 13.97; Ge46 3.49 6.98 16.82; Ge47 1.90 10.28 14.85; Ge52 -0.06 6.98 14.74; F64 2.56 8.35 17.33; F73 4.37 6.42 18.17; F74 3.97 5.45 15.78; F75 4.85 7.88 16.10; O77 1.96 5.89 17.34; H78 1.96 4.92 17.15; H79 1.05 6.28 17.20", "saddle 2": "Ge28 2.05 8.08 11.70; Ge37 2.23 8.04 14.15; Ge40 6.20 8.00 13.85; Ge46 4.58 6.46 17.46; Ge47 1.81 10.35 14.72; Ge52 0.18 6.93 14.80; F64 5.40 7.20 18.74; F73 3.46 5.40 18.13; F74 3.40 5.60 15.55; F75 5.82 5.74 16.52; O77 3.92 7.89 16.62; H78 3.38 7.87 15.51; H79 4.41 8.74 16.80", "the path's end": "Ge28 2.01 8.10 11.61; Ge37 2.04 8.18 14.04; Ge40 6.22 7.99 13.91; Ge46 4.75 6.62 17.61; Ge47 1.85 10.45 14.78; Ge52 0.19 6.85 14.83; F64 5.69 6.96 18.99; F73 3.52 5.54 18.04; F74 3.20 5.68 15.27; F75 5.77 5.80 16.50; O77 4.17 8.07 16.85; H78 3.42 7.77 14.50; H79 4.61 8.86 17.21"}, "notes_on_the_results": {"doubts": ["Intermediate 2 lies 0.64 eV above intermediate 1. No path up to it was converged, so a higher saddle may lie there.", "By intermediate 1, Ge39–F74 parted too. The equation doesn't show that, and the energies include it."]}, "run_times": ["r²SCAN+rVV10 relaxation in VASP, with the learned potential PET-MAD choosing the steps, 2 runs (72 atoms): 1,250 to 1,256 s each on 16 vCPUs (AMD EPYC).", "r²SCAN+rVV10 single point in VASP, after a rough start in RPBE, 24 runs (72 to 79 atoms): 390 to 2,082 s each on 32 vCPUs (AMD EPYC, Intel Xeon).", "search for the lowest product with the learned potential PET-MAD and D3(BJ), 4 runs (74 to 79 atoms): 90 to 335 s each on 16 vCPUs (AMD EPYC, Intel Xeon).", "r²SCAN+rVV10 relaxation in VASP, with the learned potential PET-MAD choosing the steps, 19 runs (72 to 79 atoms): 515 to 4,582 s each on 32 vCPUs (AMD EPYC, Intel Xeon).", "r²SCAN+rVV10 relaxation of a molecule in VASP, with the learned potential PET-MAD choosing the steps, 4 runs (2 to 6 atoms): 79 to 260 s each on 8 vCPUs (AMD EPYC).", "r²SCAN+rVV10 single point of a molecule in VASP, after a rough start in RPBE, 4 runs (2 to 6 atoms): 91 to 186 s each on 8 vCPUs (AMD EPYC).", "relaxations with the learned potential PET-MAD and D3(BJ) (76 atoms): 156 s on 8 vCPUs (AMD EPYC).", "search for the step's paths with the learned potential PET-MAD and D3(BJ) (79 atoms): 4,761 s on 16 vCPUs (Intel Xeon).", "starts for a second search with the learned potential PET-MAD and D3(BJ) (79 atoms): 210 s on 8 vCPUs (Intel Xeon).", "searches for saddles and their ends with a learned potential, and not DFT (79 atoms): 256 s on one shared H100.", "single points on a second search's paths with the learned potential PET-MAD and D3(BJ) (79 atoms): 171 s on 4 vCPUs (Intel Xeon).", "r²SCAN+rVV10 search for saddles and their ends in VASP, with the learned potential PET-MAD choosing the steps (79 atoms): 17,459 s on 32 vCPUs (Intel Xeon).", "first guesses at the step's saddles with the learned potential PET-MAD and D3(BJ) (79 atoms): 256 s on 16 vCPUs (AMD EPYC).", "relaxations with a learned potential, and not DFT (73 atoms): 8 s on one shared H100.", "checks of the proposed structures with the learned potential PET-MAD and D3(BJ) (79 atoms): 35 s on 8 vCPUs (AMD EPYC).", "rev-vdW-DF2 single point of a molecule in VASP, after a rough start in RPBE, 2 runs (3 to 6 atoms): 38 to 47 s each on 8 vCPUs (AMD EPYC, Intel Xeon).", "RPBE single point of a molecule in VASP, after a rough start in RPBE, 2 runs (3 to 6 atoms): 19 to 25 s each on 8 vCPUs (AMD EPYC, Intel Xeon).", "HSE06-D3(BJ) single point of a molecule in VASP, after a rough start in RPBE, 2 runs (3 to 6 atoms): 25 to 57 s each on 8 vCPUs (AMD EPYC, Intel Xeon).", "rev-vdW-DF2 single point in VASP, after a rough start in RPBE, 6 runs (73 to 79 atoms): 371 to 626 s each on 16 vCPUs (AMD EPYC).", "RPBE single point in VASP, after a rough start in RPBE, 6 runs (73 to 79 atoms): 287 to 560 s each on 16 vCPUs (AMD EPYC, Intel Xeon).", "HSE06-D3(BJ) single point in VASP, after a rough start in RPBE, 6 runs (73 to 79 atoms): 2,078 to 5,835 s each on 32 vCPUs (AMD EPYC, Intel Xeon).", "r²SCAN+rVV10 force constants by finite differences in VASP, 6 runs (73 to 79 atoms): 5,015 to 11,340 s each on 32 vCPUs (AMD EPYC, Intel Xeon).", "r²SCAN+rVV10 force constants by finite differences in VASP, 2 runs (3 to 6 atoms): 425 to 1,023 s each on 8 vCPUs (AMD EPYC, Intel Xeon)."]}